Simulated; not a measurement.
{"formula": "Sr4ZrTi3O12", "space_group": "P4/mmm", "property": "spin–orbit splittings at the band edges", "method": {"name": "r²SCAN with spin–orbit coupling", "program": "dft", "known_error": "In our tests on 11 semiconductors with no atom heavier than tellurium, r²SCAN's split-off energies were typically 5% under the measured ones (in Carrier and Wei, arXiv:cond-mat/0403409), while its gaps are usually too narrow, and its spin splittings have had only one test against measurement (Sakano et al., arXiv:1205.3005)."}, "notes": ["The bands, and so the gap, were made self-consistent with spin–orbit coupling, with no atom moved.", "The crystal has an inversion, which with time reversal keeps every level twofold, so no band's spins are split.", "The remaining notes are on the crystal's structure and ground state.", "The gap in r²SCAN is typically 20 to 30% too narrow, by our tests."], "caution": "The crystal's structure or ground state is in some doubt; see the notes after the results.", "structure": {"cell": {"a": 3.984, "c": 15.821}, "sites": [["Sr", "2g", 0, 0, 0.1355], ["Sr", "2g", 0, 0, 0.3783], ["Zr", "1c", 0.5, 0.5, 0], ["Ti", "1d", 0.5, 0.5, 0.5], ["Ti", "2h", 0.5, 0.5, 0.2552], ["O", "2e", 0, 0.5, 0.5], ["O", "2f", 0, 0.5, 0], ["O", "2h", 0.5, 0.5, 0.134], ["O", "2h", 0.5, 0.5, 0.3779], ["O", "4i", 0, 0.5, 0.2555]], "relaxed_in": "r²SCAN", "starting_structure": "a calculated one from the Materials Project"}, "values": {"r²SCAN_gap_without_the_coupling_eV": 2.23, "r²SCAN_gap_with_the_coupling_eV": 2.22, "valence_top_at": "M", "conduction_bottom_at": "Γ", "valence_spin_splitting_meV": 0, "valence_spin_splitting_coefficient_α_eV_Å": 0, "conduction_spin_splitting_meV": 0, "conduction_spin_splitting_coefficient_α_eV_Å": 0}, "ground_state": {"method": "r²SCAN", "program": "dft", "energy_above_hull_meV_per_atom": 34, "magnetic_order": "none"}, "notes_on_the_results": {"notes": ["Without the coupling, neither edge is a threefold level that lies clear of the other bands, so no split-off energy is given.", "The remaining notes are on the crystal's structure and ground state.", "Another structure of this formula, one from the Materials Project in space group Pmmm, lies 8 meV per atom below the crystal."]}, "run_times": {"this_property": ["r²SCAN+SOC single point with band energies (20 atoms, 32 k-points, with a search for the band edges over many further k-points): 11 s on 16 vCPUs (AMD EPYC)."]}}